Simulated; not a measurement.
{"formula": "C10H16N6O6", "space_group": "P2_1/c", "property": "relaxed structure and formation energy", "method": {"name": "r²SCAN+rVV10", "program": "dft", "known_error": "On molecular and organic crystals with hydrogen in our tests, none with a Hubbard U, it put 14 formation energies 0.1 eV per atom below their measured enthalpies, and made volumes 5% too small, on average. Its competing phases and elements may have used any of our builds. Put on one zero, their energies agreed within 0.13 meV per atom in nine of ten, but about one magnetic run in fifty ended in another state."}, "notes": ["The hull is built from a list of measured and predicted phases of these elements, in the same method. Most of those were relaxed by a learned potential and then loosely by DFT, which in a few left the potential's cell as it was.", "The formation energy leaves out zero-point energy, which matters with so much hydrogen, and in our tests those of compounds rich in N–H bonds lay 0.06 to 0.19 eV per atom below their measured enthalpies.", "The cohesive energy is relative to free atoms, and not to free molecules.", "An organic compound can lie far above the hull and still keep, since its bonds change only over high barriers.", "The groups are judged by their atoms' distances, and leave out bonds to metals.", "A label such as C1 counts that element's sites, in the structure's order.", "The formation energy is relative to graphite, H₂ molecules, O₂ molecules and N₂ molecules.", "Our list of phases has no other structure of this formula, so none was compared.", "In a crystal of molecules, the gap in r²SCAN+rVV10 was typically 35 to 45% narrower than by G₀W₀ in our tests."], "structure": {"cell": {"a": 7.36, "b": 10.013, "c": 9.85, "beta": 115.36}, "sites": [["C", "4e", 0.0334, 0.0778, 0.1872], ["C", "4e", 0.0798, 0.0462, 0.0546], ["C", "4e", 0.249, 0.215, 0.772], ["C", "4e", 0.3097, 0.1236, 0.4385], ["C", "4e", 0.4073, 0.1774, 0.9015], ["H", "4e", 0.0253, -0.0132, 0.2451], ["H", "4e", 0.0826, 0.1391, -0.0027], ["H", "4e", 0.1082, 0.6321, 0.3501], ["H", "4e", 0.1718, 0.1653, 0.6658], ["H", "4e", 0.2279, -0.0006, 0.096], ["H", "4e", 0.2956, 0.0314, 0.4904], ["H", "4e", 0.4965, 0.088, 0.9278], ["H", "4e", 0.4445, 0.7215, 0.8874], ["O", "4e", 0.1464, 0.648, 0.0178], ["O", "4e", 0.2488, 0.7283, 0.7179], ["O", "4e", 0.3894, 0.5791, 0.2252], ["N", "4e", 0.1907, 0.1607, 0.2981], ["N", "4e", 0.2616, 0.6653, 0.153], ["N", "4e", 0.4418, 0.2211, 0.5028]], "relaxed_in": "r²SCAN+rVV10", "before_relaxation": {"source": "a measured one from the Crystallography Open Database", "space_group": "P2_1/c", "cell": {"a": 7.788, "b": 10.482, "c": 9.843, "beta": 117.11}, "sites": [["C", "4e", 0.0388, 0.0788, 0.1874], ["C", "4e", 0.0779, 0.0437, 0.0556], ["C", "4e", 0.2356, 0.2186, 0.7687], ["C", "4e", 0.3122, 0.131, 0.439], ["C", "4e", 0.388, 0.1784, 0.8959], ["H", "4e", 0.0306, 0.0016, 0.2385], ["H", "4e", 0.0835, 0.1207, 0.003], ["H", "4e", 0.0844, 0.6223, 0.3512], ["H", "4e", 0.1727, 0.1736, 0.6778], ["H", "4e", 0.2021, 0.0014, 0.0941], ["H", "4e", 0.3128, 0.0546, 0.4872], ["H", "4e", 0.4508, 0.1004, 0.9098], ["H", "4e", 0.4745, 0.7281, 0.9075], ["O", "4e", 0.1557, 0.6347, 0.0178], ["O", "4e", 0.2575, 0.7415, 0.7114], ["O", "4e", 0.3943, 0.5776, 0.226], ["N", "4e", 0.1901, 0.1615, 0.2977], ["N", "4e", 0.2686, 0.6558, 0.1513], ["N", "4e", 0.4332, 0.2263, 0.5009]]}}, "values": {"formation_energy_eV_per_atom": -0.223, "energy_above_hull_meV_per_atom": 380, "cohesive_energy_eV_per_atom": 4.44, "band_gap_eV": 4.03, "gap_is_direct": true, "least_direct_gap_eV": 4.03, "density_g_per_cm3": 1.6, "volume_Å3_per_atom": 8.63, "magnetic_order": "none", "covalent_groups_of_non_metals_per_formula_unit": {"C10H16N4": 1, "NO3": 2}, "dimensions_of_bonding": 0, "is_polar": false, "nearest_neighbours_Å": {"H–N": 1.05, "C–H": 1.07, "O–N": 1.25, "C–N": 1.33}, "neighbours": {"C1": "2 H at 1.09 Å (110° apart), 1 N at 1.46 Å and 1 C at 1.52 Å (N–C–C 111°)", "C2": "2 H at 1.09 Å (109° apart) and 2 C at 1.52 Å (C–C–C 110°)", "C3 and C5": "1 H at 1.07 to 1.08 Å, 1 C at 1.36 Å and 1 N at 1.37 to 1.38 Å (C–C–N 107°)", "C4": "1 H at 1.08 Å and 2 N at 1.33 Å (N–C–N 108°)", "H1, H2, H3, H4, H5, H6 and H7": "1 C at 1.07 to 1.09 Å", "H8": "1 N at 1.05 Å, facing 1 O at 1.68 Å (N–H···O 175°)", "O1, O2 and O3": "1 N at 1.25 to 1.27 Å", "N1": "3 C (1 at 1.33, 1 at 1.38 and 1 at 1.46 Å)", "N2": "3 O (2 at 1.25 and 1 at 1.27 Å)", "N3": "1 H at 1.05 Å and 2 C at 1.33 and 1.37 Å (C–N–C 109°)"}, "lowest_mixture_of_other_formulas": [{"formula": "NH4CH2O2N", "space_group": "Ibam", "share_of_atoms": 0.651, "formation_energy_eV_per_atom": -0.731, "structure_is_from": "the Materials Project"}, {"formula": "C", "share_of_atoms": 0.191}, {"formula": "NH4HCO3", "space_group": "Pccn", "share_of_atoms": 0.132, "formation_energy_eV_per_atom": -0.965, "structure_is_from": "the Materials Project"}, {"formula": "N2", "space_group": "P4_2/mnm", "share_of_atoms": 0.026, "formation_energy_eV_per_atom": -0.047, "structure_is_from": "the Materials Project"}], "energy_above_that_mixture_meV_per_atom": 380}, "measured": ["Measured at 298 K: a = 7.788 Å, b = 10.482 Å, c = 9.843 Å and β = 117.11° (Jin and Wang, Acta Crystallographica E, 2008; COD 2217066). The relaxed volume is 8.3% smaller. In the measured cell, the relaxed fractional coordinates put every atom but H within 0.18 Å of its measured place, and every H within 0.35 Å. A measured place of H is often rough, above all where it was found with X-rays, which hardly see H and put it too near the atom that it is bonded to."], "notes_on_the_results": {"notes": ["DFT reaches this structure both by itself and after a learned potential has taken the relaxation's first steps. No distortion of lower symmetry was looked for, except any that an order of spins or orbitals brings, so the crystal may be unstable against one.", "Its volume ends 8% smaller than in the measured structure from which it began. The calculation leaves out thermal and zero-point expansion.", "The strongest bonds, judged by their lengths, form separate C₁₀H₁₆N₄ and NO₃ groups, and the shortest contact between those is H–O at 1.68 Å. Between atoms other than H it is O–N at 2.72 Å.", "No moments survive from a start with parallel spins.", "The band gap is direct, at a point near k = (0.28, 0, 0.19). The valence bands are as high at the zone-boundary point k = (0.5, 0, 0), to within 0.01 eV. Here k is in the reciprocal axes of the conventional cell."]}, "run_times": {"relaxation_and_ground_state": ["The learned potential PET-MAD, first guess at the structure, which DFT may not use (76 atoms): 41 s on 4 vCPUs (AMD EPYC).", "r²SCAN+rVV10 single point, 2 runs (76 atoms, 20 k-points, spin-polarised): 33 to 42 s each on 16 vCPUs (Intel Xeon).", "r²SCAN+rVV10 relaxation, 4 runs (76 atoms): from 19 s (12 k-points, 9 steps) to 54 s (20 k-points, 14 steps) on 16 vCPUs (Intel Xeon), summing to 2.3 min.", "r²SCAN+rVV10 single point with band energies, 2 runs (76 atoms, 20 k-points): 28 s (bands at 31 k-points) and 36 s (bands at 70 k-points) on 16 vCPUs.", "Together these used 76 vCPU-minutes."]}}